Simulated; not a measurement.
{"formula": "C8H7F3O6PbS", "space_group": "P-1", "property": "Bader charges", "method": {"name": "r²SCAN+rVV10, with Bader's analysis of the density", "program": "our DFT code", "known_error": "In our tests on over 100 crystals, our DFT code's and VASP's mean charges of an element differed by 0.01 e in the median, and by about 0.3 e at most, in perchlorates, where our DFT code's match a calculation with all the electrons."}, "notes": ["Sites are numbered by element in the order of the structure's list, and are given only where an element's atoms differ by 0.05 e or more.", "A Bader charge is not an oxidation state: in a salt it's usually smaller, and in an alloy it also counts how the atoms share the space.", "Our own script averages the atoms' charges, and gives any maximum of the density on a bond between two like atoms of a non-metal or metalloid to those atoms.", "The values leave out spin–orbit coupling.", "The remaining notes are on the crystal's structure and ground state.", "In a crystal of molecules, the gap in r²SCAN+rVV10 was typically 35 to 45% narrower than by G₀W₀ in our tests."], "values": {"mean_charges_e": {"Pb": 1.5, "H": 0.23, "C": 0.41, "O": -1.31, "S": 3.48, "F": -0.67}, "charges_of_unlike_sites_e": {"H1": 0.05, "H2": 0.06, "H3": 0.63, "H4": 0.07, "H5": 0.08, "H6": 0.08, "H7": 0.63, "C1": 1.84, "C2": -0.02, "C3": 0.78, "C4": -0.02, "C5": 0.76, "C6": -0.01, "C7": -0.03, "C8": -0.01, "O1": -1.39, "O2": -1.22, "O3": -1.4, "O4": -1.4, "O5": -1.22, "O6": -1.22}, "mean_basin_volumes_Å3": {"Pb": 23.6, "H": 5.2, "C": 10.0, "O": 15.8, "S": 4.8, "F": 15.0}}, "structure": {"cell": {"a": 7.513, "b": 7.965, "c": 9.864, "alpha": 84.66, "beta": 77.45, "gamma": 88.81}, "sites": [["Pb", "2i", 0.2267, 0.092, 0.0414], ["H", "2i", 0.0565, 1.0012, 0.6188], ["H", "2i", 0.1912, 0.8651, 0.4222], ["H", "2i", 0.3714, 0.4052, 0.9102], ["H", "2i", 0.3633, 0.3795, 0.4541], ["H", "2i", 0.3758, 0.2899, 0.2373], ["H", "2i", 0.4519, 0.6952, 0.3869], ["H", "2i", 0.5243, 0.2803, 0.851], ["C", "2i", -0.0153, 0.5438, 0.2772], ["C", "2i", 0.1806, 0.9312, 0.6246], ["C", "2i", 0.2325, 0.9429, 0.7522], ["C", "2i", 0.2607, 0.8499, 0.5083], ["C", "2i", 0.4017, 0.8747, 0.7871], ["C", "2i", 0.4147, 0.7482, 0.4865], ["C", "2i", 0.48, 0.2379, 0.29], ["C", "2i", 0.4739, 0.2931, 0.42], ["O", "2i", 0.0412, 0.6958, 0.0231], ["O", "2i", 0.1267, 0.0222, 0.8457], ["O", "2i", 0.2372, 0.768, 0.1782], ["O", "2i", 0.2718, 0.4963, 0.081], ["O", "2i", 0.3936, 0.3029, 0.8622], ["O", "2i", 0.4367, 0.9173, 0.9016], ["S", "2i", 0.1496, 0.6353, 0.1219], ["F", "2i", 0.1346, 0.5538, 0.7594], ["F", "2i", 0.1052, 0.3348, 0.6515], ["F", "2i", 0.0741, 0.4501, 0.3614]], "relaxed_in": "r²SCAN+rVV10", "starting_structure": "a measured one from the Crystallography Open Database"}, "ground_state": {"method": "r²SCAN+rVV10", "program": "our DFT code", "energy_above_hull_meV_per_atom": 268, "magnetic_order": "none"}, "notes_on_the_results": {"notes": ["The remaining notes are on the crystal's structure and ground state.", "Its volume ends 6% smaller than in the measured structure from which it began. The calculation leaves out thermal and zero-point expansion."]}, "run_times": {"this_property": ["Our DFT code, r²SCAN+rVV10 single point with Bader charges (52 atoms, 72 k-points): 55 s on 16 vCPUs (Intel Xeon)."]}}